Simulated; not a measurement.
{"formula": "Mg3Rh2Cu", "space_group": "P4/mmm", "property": "electric field gradients and quadrupole couplings", "method": {"name": "r²SCAN", "program": "dft", "known_error": "In our tests on 74 crystals, 83 quadrupole couplings of various elements lay typically 10% from the measured ones, and within 25% four times in five, though small ones can be far off."}, "notes": ["The gradients are for atoms at rest. Vzz is the tensor's principal value of largest size. A coupling is the size of eQVzz/h, for the isotope's tabulated quadrupole moment Q (Stone, IAEA, INDC(NDS)-0833, 2021). A site's number counts its element's sites in the structure's order."], "caution": "Some of these results are doubtful; see the notes after them.", "structure": {"cell": {"a": 3.15, "c": 8.983}, "sites": [["Mg", "1a", 0, 0, 0], ["Mg", "2g", 0, 0, 0.3279], ["Rh", "2h", 0.5, 0.5, 0.1723], ["Cu", "1d", 0.5, 0.5, 0.5]], "relaxed_in": "r²SCAN", "starting_structure": "a calculated one from the Open Quantum Materials Database"}, "values": {"sites": {"Mg1": {"Vzz_1e21_V_per_m2": -0.08, "asymmetry": 0.0, "isotope": "25Mg", "quadrupole_coupling_size_MHz": 0.391, "highest_NQR_line_MHz": 0.117}, "Mg2": {"Vzz_1e21_V_per_m2": 0.62, "asymmetry": 0.0, "isotope": "25Mg", "quadrupole_coupling_size_MHz": 3.01, "highest_NQR_line_MHz": 0.902}, "Rh": {"Vzz_1e21_V_per_m2": 0.87, "asymmetry": 0.0}, "Cu": {"Vzz_1e21_V_per_m2": -4.11, "asymmetry": 0.0, "Vzz_axis": "along c (towards a neighbouring Rh)", "isotope": "63Cu", "quadrupole_coupling_size_MHz": 21.8, "highest_NQR_line_MHz": 10.9}}}, "ground_state": {"method": "r²SCAN", "program": "dft", "energy_above_hull_meV_per_atom": 29, "magnetic_order": "none"}, "notes_on_the_results": {"notes": ["By Löwdin's projections, Cu's d orbitals hold 9.85 electrons, and dxy + dx²−y² − (dxz + dyz)/2 − dz² is +0.02, with z along the axis of Vzz. These counts move charge from anions to cations, so they compare only between sites with like neighbours, and to about 0.03 electron. A positive imbalance makes Vzz more positive, but uneven p orbitals, which aren't counted, often outweigh it.", "At Mg1, Mg2 and Rh, a coarser mesh of k-points may change the gradient by up to a quarter, or by 0.04 × 10²¹ V/m² where it is small.", "The remaining notes are on the crystal's structure and ground state.", "The crystal lies 29 meV per atom above another structure of this formula, one from Alexandria in space group Cmmm."]}, "run_times": {"this_property": ["r²SCAN single point with electric field gradients (6 atoms, 4,332 k-points): 11 s on 16 vCPUs (AMD EPYC).", "r²SCAN single point with electric field gradients (6 atoms, 1,960 k-points): 15 s on 4 vCPUs (AMD EPYC).", "r²SCAN single point (6 atoms, 968 k-points): 12 s on 4 vCPUs (Intel Xeon).", "Together these used 4.7 vCPU-minutes."]}}